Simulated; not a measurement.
{"formula": "YWMnSi2", "space_group": "I-4m2", "property": "relaxed structure and formation energy", "method": {"name": "r²SCAN", "program": "dft", "known_error": "On magnetic metals in our tests, it missed measured formation enthalpies by 0.08 eV per atom and volumes by 2% on average. Its competing phases and elements may have used any of our builds. Put on one zero, their energies agreed within 0.13 meV per atom in nine of ten, but about one magnetic run in fifty ended in another state."}, "notes": ["A learned potential took the relaxation's first steps, and DFT finished it. No distortion of lower symmetry was looked for, except any that an order of spins or orbitals brings, so the crystal may be unstable against one.", "The values with spin–orbit coupling rest on a further run, with no atom moved and the spins started along c. All the others leave it out.", "The hull is built from a list of measured and predicted phases of these elements, in the same method. Most of those were relaxed by a learned potential and then loosely by DFT, which in a few left the potential's cell as it was.", "In our tests the cohesive energies of 22 transition metals missed by 0.4 eV per atom on average, and a compound carries its elements' errors in proportion.", "The states at the Fermi level are averaged over about 0.1 eV.", "Our list of phases has no other structure of this formula, so none was compared.", "r²SCAN can give a metal moments that are too large, or that the real one lacks, and can choose the wrong order."], "structure": {"cell": {"a": 3.942, "c": 10.968}, "sites": [["Y", "2a", 0, 0, 0], ["W", "2c", 0, 0.5, 0.25], ["Mn", "2d", 0, 0.5, 0.75], ["Si", "4e", 0, 0, 0.3893]], "relaxed_in": "r²SCAN", "before_relaxation": {"source": "a calculated one from the Alexandria database", "space_group": "I-4m2", "cell": {"a": 3.935, "c": 10.953}, "sites": [["Y", "2a", 0, 0, 0], ["W", "2c", 0, 0.5, 0.25], ["Mn", "2d", 0, 0.5, 0.75], ["Si", "4e", 0, 0, 0.3892]]}}, "values": {"formation_energy_eV_per_atom": -0.503, "energy_above_hull_meV_per_atom": 56, "cohesive_energy_eV_per_atom": 5.43, "band_gap_eV": 0.0, "states_at_fermi_level_per_eV_per_atom": 0.55, "unenhanced_sommerfeld_coefficient_mJ_per_K2_per_mol_of_atoms": 1.3, "density_g_per_cm3": 7.48, "volume_Å3_per_atom": 17.04, "magnetic_order": "ferromagnetic", "kind_of_order_is_decided_in_this_method": true, "net_moment_μB_per_formula_unit": 2.58, "formation_energy_with_spin_orbit_eV_per_atom": -0.496, "band_gap_with_spin_orbit_eV": 0.0, "states_at_fermi_level_with_spin_orbit_per_eV_per_atom": 0.51, "dimensions_of_bonding": 3, "is_polar": false, "nearest_neighbours_Å": {"Si–Si": 2.43, "Mn–Si": 2.49, "W–Si": 2.49, "Y–Si": 3.04}, "neighbours": {"Y": "8 Si at 3.04 Å, 4 W at 3.38 Å and 4 Mn at 3.38 Å", "W": "4 Si at 2.49 Å, 4 Mn at 2.79 Å and 4 Y at 3.38 Å", "Mn": "4 Si at 2.49 Å, 4 W at 2.79 Å and 4 Y at 3.38 Å", "Si": "1 Si at 2.43 Å, 2 W at 2.49 Å, 2 Mn at 2.49 Å and 4 Y at 3.04 Å"}, "shortest_distances_of_other_pairs_Å": {"Y–Y": 3.94, "W–W": 3.94, "Mn–Mn": 3.94}, "lowest_mixture_of_other_formulas": [{"formula": "YMn2Si2", "space_group": "I4/mmm", "share_of_atoms": 0.5, "formation_energy_eV_per_atom": -0.631, "structure_is_from": "the Materials Project"}, {"formula": "Y2W3Si4", "space_group": "P2_1/c", "share_of_atoms": 0.45, "formation_energy_eV_per_atom": -0.54, "structure_is_by_analogy": true}, {"formula": "W", "share_of_atoms": 0.05}], "energy_above_that_mixture_meV_per_atom": 56}, "notes_on_the_results": {"notes": ["The formation energy is relative to hcp Y (ferromagnetic in r²SCAN, unlike the real metal; the moments lower that metal by about 40 meV per Y atom), bcc W, antiferromagnetic δ-Mn (lower in r²SCAN than its usual form) and diamond Si."]}, "run_times": {"relaxation_and_ground_state": ["The learned potential PET-OMat, first guess at the structure, which DFT may not use (5 atoms): 10 s on 4 vCPUs (AMD EPYC).", "r²SCAN single point, 10 runs (spin-polarised): from 10 s (5 atoms, 128 k-points) to 68 s (20 atoms, 98 k-points, light settings) on 4 vCPUs (Intel Xeon), summing to 5.6 min.", "r²SCAN single point, 2 runs (spin-polarised): 23 s (10 atoms, 288 k-points, light settings) and 64 s (20 atoms, 392 k-points) on 16 vCPUs (Intel Xeon).", "r²SCAN relaxation (5 atoms, 512 k-points, spin-polarised, 6 steps): 49 s on 4 vCPUs (Intel Xeon).", "r²SCAN relaxation, 2 runs (spin-polarised): 37 s (10 atoms, 486 k-points, 4 steps) and 2.8 min (20 atoms, 392 k-points, 5 steps) on 16 vCPUs (Intel Xeon).", "r²SCAN single point with band energies (5 atoms, 1,568 k-points, bands at 210 k-points, spin-polarised): 10 s on 16 vCPUs (AMD EPYC).", "r²SCAN single point with density of states (5 atoms, 243 k-points, 1,944-point k-mesh for the density of states, spin-polarised): 20 s on 4 vCPUs (Intel Xeon).", "r²SCAN+SOC single point with density of states (5 atoms, 243 k-points, 1,944-point k-mesh for the density of states): 19 s on 16 vCPUs (Intel Xeon).", "Together these used 1.9 vCPU-hours."]}}